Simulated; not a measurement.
{"film": "amorphous In–Ga–Zn oxide (In:Ga:Zn = 3:2:1)", "defect": "an oxygen vacancy", "method": "Plane-wave PAW DFT in VASP 6.6.1, with the potentials In_d, Ga_d_GW, Zn, O and H, at 450 eV, in a periodic amorphous cell of about 72 metal atoms, made self-consistent at the one k-point (¼, ¼, ¼). Each run begins with a rough one in PBEsol, which in a charged cell gives a BRMIX warning, as it starts from neutral atoms. Every run is a single point at a structure that r²SCAN relaxed in our DFT code, in a cell that a learned potential had quenched. A defect's structure is a minimum from a search about one site. It needn't be the lowest there, nor its charge the stable one. The cell has one defect for about 100 O, and a uniform background cancels any charge. Its O are matched to the perfect film's by the least movement, which also names any vacant site, and a distance from the defect is from the nearest of that site and its H. r²SCAN and LAK are meta-GGAs, and HSE06 is a screened hybrid. A quadrupole coupling, as NMR sees it, is C_Q = eQV_zz/h, where V_zz is the largest principal value in size of the electric field gradient at the nucleus, with the atoms at rest and no spin. η is that tensor's asymmetry, from 0 to 1, and near 1 the sign of C_Q means little. Q is 2.85783 for ²H, −25.58 for ¹⁷O, 772 for ¹¹⁵In, 107 for ⁷¹Ga and 122 for ⁶⁷Zn, in mb (Pyykkö, Mol. Phys. 116, 1328, 2018), the last good to 8%. The cores are frozen, so their polarisation is left out. The atoms described are any H, any hydroxyl's O, the nearest metal to any H on metal and, where electrons are trapped, the nearby metal or pair of metals whose spheres gain most s electrons in r²SCAN. Beside an H, those must also match the metals that hold the electrons in our DFT code. If that leaves no O or no metal, the most changed one is added, which is that within 4 Å whose 1s level the defect moves most, up or down. In, Ga and Zn count as bonded to O within 2.65, 2.35 and 2.5 Å, and to H within 2.45, 2.2 and 2.25, and H to O within 1.3.", "film's_making": "The film is modelled by 8 cubic, periodic and stoichiometric cells of 174 atoms, with no surface and no hydrogen of their own. A learned potential cooled each from a melt, at 10 K/ps from 1,900 to 700 K, at no pressure. r²SCAN relaxed the cells to zero pressure, though a cube keeps a shear stress of about 1 GPa, and aged them: it put a vacancy (neutral, and +2) or a proton at each O, or a hydride beside each metal atom, relaxed, undid that and relaxed again, and kept any form that was over 0.04 eV lower with no O–O or metal–metal bond. A wider search can still find lower ones. A sputtered or ALD film isn't made so, and its structure may differ.", "known_errors": "Against PySCF's r²SCAN with all electrons in 11 small molecules, the gradients at In, Ga and Zn were on average 10 to 12% too small with the usual potentials, and 2 to 4% with semicore ones, which free the next s and p shells. With either they were about 4% too small at O, and 3% too large at H. In four cells of amorphous InGaZnO₄, semicore potentials raised In's by 10%, Ga's by 9% and Zn's by 4%. No value here is corrected for that. In five defects' cells with the usual potentials, a cutoff of 600 eV or four k-points moved an element's in r²SCAN by under 1% on average. No larger cell was tried, and no second code has repeated a film.", "lab_check": "Against seven measured couplings of Zn, Ga and O in crystalline oxides and hydroxides, r²SCAN's median miss was 20%, which misses our bar of 15%, LAK's 20% and HSE06's 18%. r²SCAN's were 20 to 26% too small at three Ga, 43% at the one Zn, and up to 17% too large at three O. With semicore potentials, which we tried afterwards, its median miss was 18%. We found none at In or H, or in a film.", "series": "Quadrupole couplings: oxygen vacancies in amorphous In–Ga–Zn oxide (In:Ga:Zn = 3:2:1)", "cell": {"name": "cell 3, site 141", "atoms_with_no_defect": "In36 Ga24 Zn12 O102", "side_Å": 12.99, "film's_density_g/cm³": 6.15}, "charge": "0", "metals_about_the_vacant_site_in_the_perfect_film": "In2GaZn", "atoms_within_4_Å_of_the_defect_or_described_below,_by_their_numbers_in_this_cell,_xyz_in_Å": "the vacant site: 0.00 0.00 0.00; Zn 67: -1.46 -0.04 -0.28; Ga 53: 1.05 0.06 -1.31; In 26: 0.66 -1.81 0.99; O 159: -0.24 -0.56 2.45; O 145: 2.39 -0.80 -0.18; O 97: 1.57 1.88 -1.17; In 16: 0.17 1.53 2.27; O 163: -2.08 1.96 -0.45; O 161: -1.99 -1.06 -1.94; O 148: 2.18 1.36 1.57; O 86: -2.89 -0.58 1.11; In 11: -0.43 2.81 -1.39; O 100: -0.38 1.26 -3.00; O 137: -1.29 -2.93 0.71; O 143: 1.53 -0.75 -2.91; O 111: 0.98 -3.14 -0.86; O 96: 0.44 3.26 0.99; Ga 58: 2.26 2.86 0.41; O 131: -1.91 1.81 2.61; Ga 48: -1.80 0.15 -3.35; In 23: -2.32 -0.16 3.22; O 136: 2.24 -2.40 2.24", "nuclei": [{"nucleus": "¹⁷O of atom 145", "is": "the most changed O within 4 Å", "neighbours_(and_how_many_O_each_metal_has)": "Ga at 1.88 Å (4 O), Ga at 1.95 Å (3 O), Zn at 2.01 Å (5 O), In at 2.32 Å (5 O)", "from_the_defect_Å": 2.52, "in_the_perfect_film": "Ga at 1.85 Å (4 O), Ga at 1.88 Å (4 O), Zn at 1.96 Å (5 O), In at 2.52 Å (6 O)", "moved_from_there_Å": 0.15, "in_the_perfect_film_in_r²SCAN": {"C_Q_MHz": 3.76, "η": 0.77}, "C_Q_MHz": {"r²SCAN": -3.67, "LAK": -3.49, "HSE06": -3.77}, "η": {"r²SCAN": 0.77, "LAK": 0.77, "HSE06": 0.79}}, {"nucleus": "⁷¹Ga of atom 53", "is": "a metal with a share of the trapped electrons", "neighbours": "O at 1.86, 1.89 and 1.95 Å; nearest metal Zn at 2.71 Å", "from_the_defect_Å": 1.67, "in_the_perfect_film": "O at 1.83, 1.84, 1.88 and 1.89 Å; nearest metal In at 3.15 Å", "moved_from_there_Å": 0.29, "s_electrons_gained_in_r²SCAN": 0.07, "in_the_perfect_film_in_r²SCAN": {"C_Q_MHz": -16.8, "η": 0.83}, "C_Q_MHz": {"r²SCAN": 12.5, "LAK": 13.6, "HSE06": 13.0}, "η": {"r²SCAN": 0.91, "LAK": 0.88, "HSE06": 0.9}}, {"nucleus": "⁶⁷Zn of atom 67", "is": "a metal with a share of the trapped electrons", "neighbours": "O at 2.02, 2.06 and 2.10 Å; nearest metal Ga at 2.71 Å", "from_the_defect_Å": 1.48, "in_the_perfect_film": "O at 1.94, 1.97, 1.99 and 2.04 Å; nearest metal Zn at 3.03 Å", "moved_from_there_Å": 0.47, "s_electrons_gained_in_r²SCAN": 0.06, "in_the_perfect_film_in_r²SCAN": {"C_Q_MHz": 9.1, "η": 0.81}, "C_Q_MHz": {"r²SCAN": 10.9, "LAK": 11.6, "HSE06": 11.5}, "η": {"r²SCAN": 0.45, "LAK": 0.56, "HSE06": 0.54}}], "other_atoms_within_4_Å": {"columns": "the atom (and its neighbours), its distance from the defect in Å, C_Q in MHz in the perfect film in r²SCAN, the same here in r²SCAN, LAK and HSE06, and η here in r²SCAN", "rows": ["In 26 (5 O, was 6 O) 2.17 195 217 212 227 0.26", "O 159 (In3, was In4) 2.52 3.61 4.17 3.90 4.40 0.55", "O 97 (In2Ga2) 2.71 -2.11 -1.98 -1.84 -2.02 0.71", "In 16 (5 O, was 6 O) 2.74 -249 190 188 201 0.94", "O 163 (In3Zn) 2.89 -2.29 -1.83 -1.66 -2.04 0.73", "O 161 (InGaZn) 2.97 2.64 3.61 3.34 3.76 0.37", "O 148 (In2Ga) 3.01 3.20 3.01 2.84 3.12 0.67", "O 86 (InGaZn2) 3.15 1.88 -1.41 -1.39 -1.44 0.92", "In 11 (6 O) 3.17 255 277 275 292 0.91", "O 100 (In2Ga) 3.27 4.09 3.89 3.71 4.05 0.49", "O 137 (In2GaZn, was In2Ga) 3.28 4.05 3.61 3.48 3.76 0.85", "O 143 (InGa2) 3.37 6.16 5.93 5.53 6.19 0.63", "O 111 (In4Zn) 3.40 -1.73 -1.58 -1.55 -1.61 0.27", "O 96 (In2Ga2) 3.44 2.66 3.23 3.05 3.35 0.51", "Ga 58 (5 O) 3.67 24.8 24.7 24.9 25.4 0.59", "O 131 (In3) 3.71 5.72 5.10 4.77 5.32 0.45", "Ga 48 (4 O) 3.81 18.5 -16.8 -16.8 -17.4 0.98", "In 23 (6 O) 3.97 -170 -164 -160 -171 0.32", "O 136 (InGaZn) 3.98 6.76 6.66 6.31 6.85 0.53"]}, "run_times": ["r²SCAN ground state, with core levels and field gradients, in VASP, 2 runs (173 to 174 atoms): 560 to 928 s each on 16 vCPUs (AMD EPYC).", "LAK ground state, with core levels and field gradients, in VASP (173 atoms): 978 s on 16 vCPUs (Intel Xeon).", "HSE06 ground state, with core levels and field gradients, in VASP (173 atoms): 4,519 s on 16 vCPUs (AMD EPYC)."]}